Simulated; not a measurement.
{"formula": "La2Mn3FeGe4", "space_group": "P-4m2", "property": "magnetic ground state among collinear orders", "method": {"name": "r²SCAN", "program": "dft", "known_error": "On metals of V to Ni other than oxides and halides in our tests, it told rightly whether a magnet has a net moment or is an antiferromagnet in 82 of 96, made strong magnets' net moments 14% too large on average, and gave moments to 13 of 22 that have no magnetic order. Its competing phases and elements may have used any of our builds. Put on one zero, their energies agreed within 0.13 meV per atom in nine of ten, but about one magnetic run in fifty ended in another state."}, "notes": ["The moments are spins alone, and a site's is that within a sphere whose radius is about 0.4 of its atom's shortest bond.", "A label such as Mn1 counts that element's sites, in the structure's order.", "r²SCAN puts the magnetic metals Cr, Fe and Co too low in energy beside many of their compounds, so one that has been made can seem unstable, most of all where that element is among its competing phases.", "Plain r²SCAN's moments in the antiferromagnetic metals that we tested were about right where the measured ones are large, but 1 to 2 μB too high where those are about 2 μB or less. Plain r²SCAN also gives moments, small or large, to many metals that have no magnetic order."], "caution": "Some of these results are doubtful; see the notes after them.", "structure": {"cell": {"a": 4.226, "c": 10.853}, "sites": [["La", "2g", 0, 0.5, 0.2553], ["Mn", "1a", 0, 0, 0], ["Mn", "1b", 0.5, 0.5, 0], ["Mn", "1c", 0.5, 0.5, 0.5], ["Fe", "1d", 0, 0, 0.5], ["Ge", "2g", 0, 0.5, 0.6212], ["Ge", "2g", 0, 0.5, 0.8671]], "relaxed_in": "r²SCAN", "starting_structure": "a guess, made by putting other elements into another crystal's structure, and relaxing or resizing it with learned potentials"}, "values": {"magnetic_order": "antiferromagnetic", "kind_of_order_is_decided_in_this_method": false, "net_moment_μB_per_formula_unit": 0.0, "site_moments_μB": {"La": [0.05, -0.05, 0.02, -0.02], "Mn1": [3.76, -3.76], "Mn2": [3.74, -3.74], "Mn3": [3.61, -3.61], "Fe": [2.53, -2.53], "Ge1": [0.03, -0.03]}, "list_of_orders": [{"order": "spins opposed in all of the Mn1–Mn2 pairs at 2.98 Å, none of the Fe–Mn3 pairs at 2.98 Å and none of the Fe–Mn1 pairs at 5.52 Å", "energy_meV_per_magnetic_atom": -64}, {"order": "spins opposed in all of the Mn1–Mn2 pairs at 2.98 Å, all of the Fe–Mn3 pairs at 2.98 Å and none of the Fe–Mn1 pairs at 5.52 Å", "energy_meV_per_magnetic_atom": -63}, {"order": "the ground state's order (spins opposed in all of the Mn1–Mn2 pairs at 2.98 Å, all of the Fe–Mn3 pairs at 2.98 Å and half of the Fe–Mn1 pairs at 5.52 Å)", "energy_meV_per_magnetic_atom": -63}, {"order": "parallel spins", "energy_meV_per_magnetic_atom": 0}, {"order": "Fe opposed to Mn (spins opposed in none of the Mn1–Mn2 pairs at 2.98 Å, all of the Fe–Mn3 pairs at 2.98 Å and all of the Fe–Mn1 pairs at 5.52 Å)", "energy_meV_per_magnetic_atom": 1.3}]}, "ground_state": {"method": "r²SCAN", "program": "dft", "energy_above_hull_meV_per_atom": 21}, "notes_on_the_results": {"notes": ["By their coarse meshes of k-points, the list's energies can be several meV off.", "The magnetic order is undecided, since the lowest states are too close to rank with confidence. One of them has a net moment of 5.9 μB per formula unit, and the values are for another. Spins are opposed in all of the Fe–Mn3 pairs at 2.99 Å and in all of the Mn1–Mn2 pairs at 2.99 Å.", "This is the lowest state found from 25 collinear starts. The list's distances and energies, per Mn or Fe atom, are from rougher runs with fewer k-points, on the structure relaxed from parallel spins. With the two compared states relaxed and with the full k-points, this state lies 80 meV per Mn or Fe atom below parallel spins. The order that is lowest in the list has no final run to set against this one, so the pattern of the opposed spins is in doubt. The list leaves out further states, from −55 up.", "In its magnetic order, a distortion shifts atoms by up to 0.03 Å, which is averaged out in the structure that is given."]}}